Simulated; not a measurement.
{"formula": "Tl2Ag2PaSe4", "space_group": "C2/m", "property": "Bader charges", "method": {"name": "r²SCAN+rVV10, with Bader's analysis of the density", "program": "our DFT code", "known_error": "In our tests on over 100 crystals, our DFT code's and VASP's mean charges of an element differed by 0.01 e in the median, and by about 0.3 e at most, in perchlorates, where our DFT code's match a calculation with all the electrons."}, "notes": ["Sites are numbered by element in the order of the structure's list, and are given only where an element's atoms differ by 0.05 e or more.", "A Bader charge is not an oxidation state: in a salt it's usually smaller, and in an alloy it also counts how the atoms share the space.", "Our own script averages the atoms' charges, and gives any maximum of the density on a bond between two like atoms of a non-metal or metalloid to those atoms.", "The values leave out spin–orbit coupling.", "The remaining notes are on the crystal's structure and ground state.", "Few compounds of Pa have been made, so a missing competing phase is likelier than usual.", "A partly filled 5f shell has several states in r²SCAN, and a calculation can end in one that is up to 0.1 eV per atom above the lowest, with another gap and another ranking of the magnetic orders.", "r²SCAN puts the filled 5f levels of protactinium too high and the empty ones too low, so the real gap may be much wider than r²SCAN's.", "The ground state's band edges weren't searched for again with spin–orbit coupling, so its gap with that may be too wide. The ground state's two gaps alone don't show whether spin–orbit coupling has inverted the bands.", "With spin–orbit coupling a gap in r²SCAN+rVV10 is usually too narrow, unless the bands are inverted, so it needn't be nearer the real one than the gap without.", "r²SCAN+rVV10 can choose the wrong magnetic order, or give one to a crystal that really has none."], "caution": "The crystal's structure or ground state is in some doubt; see the notes after the results.", "values": {"mean_charges_e": {"Tl": 0.57, "Ag": 0.24, "Pa": 2.07, "Se": -0.92}, "charges_of_unlike_sites_e": {"Se1": -0.85, "Se2": -0.99}, "mean_basin_volumes_Å3": {"Tl": 28.5, "Ag": 19.5, "Pa": 21.4, "Se": 29.4}}, "structure": {"cell": {"a": 14.455, "b": 4.286, "c": 9.461, "beta": 126.67}, "sites": [["Tl", "4i", 0.3721, 0, 0.2957], ["Ag", "4i", 0.3079, 0, 0.6265], ["Pa", "2a", 0, 0, 0], ["Se", "4i", 0.0725, 0, 0.3575], ["Se", "4i", 0.3445, 0, 0.9378]], "relaxed_in": "r²SCAN+rVV10", "starting_structure": "a calculated one, made by putting other elements into a structure from the Materials Project or the Crystallography Open Database and relaxing it with the learned potential PET-OMat"}, "ground_state": {"method": "r²SCAN+rVV10", "program": "our DFT code", "energy_above_hull_meV_per_atom": 0, "magnetic_order": "antiferromagnetic"}, "notes_on_the_results": {"notes": ["The remaining notes are on the crystal's structure and ground state.", "The ground state's moments on protactinium are the spins alone, without the orbital moments that spin–orbit coupling brings. The real moments on protactinium, and their order, may be quite different, or they may vanish."]}, "run_times": {"this_property": ["Our DFT code, r²SCAN+rVV10 single point with Bader charges (18 atoms, 96 k-points, spin-polarised): 6.6 min on 16 vCPUs (AMD EPYC)."]}}